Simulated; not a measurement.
{"formula": "MnO2", "space_group": "R-3m", "property": "band gap", "method": {"name": "HSE06, without phonons or spin–orbit coupling", "program": "dft", "known_error": "In our tests on 44 magnetic insulators of 3d metals, HSE06 missed the measured gap, mostly an edge of absorption, by 0.7 eV on average, and was usually too wide."}, "notes": ["The least direct gap is taken within one spin.", "HSE06's band edges were sought on its k-mesh, at points where the ground state's bands lie at or near their edges, and where its own levels pointed to a narrower gap. So a place that symmetry doesn't fix is usually taken from those bands, and is only rough.", "Excitations within a partly filled d shell can absorb light far below this gap.", "Coordinates of k are in the reciprocal axes of the conventional cell.", "The remaining notes are on the crystal's structure and ground state.", "r²SCAN+U+rVV10 can choose the wrong magnetic order, or give one to a crystal that really has none."], "caution": "The crystal's structure or ground state is in some doubt; see the notes after the results.", "values": {"band_gap_eV": 3.32, "gap_type": "indirect", "valence_top_at": "near k = (0.14, 0, 0.25)", "conduction_bottom_at": "near k = (0.3, 0, 0.94)", "least_direct_gap_eV": 3.52, "least_direct_gap_at": "near k = (0.26, 0, 0.83)", "sizes_of_the_largest_moments_within_atomic_spheres_μB": {"Mn": 2.7}}, "measured": ["Measured on MnO2 (β, P42/mnm): band gap 0.26 eV.", "Measured on MnO2 (P42/mnm): band gap 0.26 eV (powder).", "Measured on MnO2 (rutile, P42/mnm): ordered moment 2.34 μB (for Mn, neutron scattering)."], "structure": {"cell": {"a": 2.865, "c": 13.233}, "sites": [["Mn", "3a", 0, 0, 0], ["O", "6c", 0, 0, 0.2619]], "relaxed_in": "r²SCAN+U+rVV10 (U = 1.7 eV on Mn)", "starting_structure": "a calculated one from the Alexandria database"}, "ground_state": {"method": "r²SCAN+U+rVV10", "program": "dft", "energy_above_hull_meV_per_atom": 71, "band_gap_eV": 2.13, "magnetic_order": "ferromagnetic", "kind_of_order_is_decided_in_this_method": false}, "notes_on_the_results": {"notes": ["Both edges belong to the majority spin.", "The remaining notes are on the crystal's structure and ground state.", "The crystal lies 71 meV per atom above another structure of this formula, a measured one (COD 1514234) in space group P4_2/mnm.", "The magnetic order is undecided, since the lowest states are too close to rank with confidence.", "The gap depends on the order: in r²SCAN+U+rVV10 and on the same k-points, another state, with opposed spins and no net moment, has a gap that is 0.24 eV wider."]}, "run_times": {"this_property": ["HSE06 single point with band energies, 2 runs (3 atoms, 196 k-points, spin-polarised): 4 s (bands at 4 k-points) and 12 s (bands at 1 k-point) on 16 vCPUs."]}}